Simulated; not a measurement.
{"material": "amorphous Al₇₃Si₂₂Ba₅ oxide", "nominal_atomic_percent": {"Al": 28.24, "Ba": 1.93, "O": 61.32, "Si": 8.51}, "how_its_cells_were_made": "The learned potential PET-MAD-S 1.6 cooled 6 melts of about 100 atoms (starting temperature 3700 to 4100 K) at 81 to 89 K/ps, with its pressure corrected to DFT's, to 45% of their starting temperature, and then to 300 K in a few ps. VASP, in r²SCAN+rVV10 without spin, then relaxed each glass's atoms and volume at 0 K. Springs kept the hot anions from pairing. So fast a quench leaves more disorder than a real glass has, and the composition may really crystallise or unmix.", "cell": "Number 2 of 6. One cell's values scatter about the glass's.", "atoms_in_the_cell": {"Al": 28, "Ba": 2, "O": 62, "Si": 9}, "structure": {"method": "A learned potential's quench, last relaxed in r²SCAN+rVV10 by our DFT code.", "cubic_cell_side_angstrom": 10.741, "positions_angstrom": {"Al": [[5.83, 6.73, 8.3], [3.66, 8.28, 10.6], [3.4, 5.75, 9.54], [8.67, 0.37, 8.41], [8.82, 9.9, 3.13], [3.13, 9.69, 2.78], [7.91, 8.12, 7.34], [0.81, 1.21, 7.9], [0.41, 0.68, 2.98], [2.87, 1.71, 3.57], [0.63, 7.37, 10.13], [0.52, 2.2, 0.02], [0.59, 2.95, 5.29], [8.48, 2.35, 4.1], [9.62, 3.33, 8.27], [2.73, 4.23, 1.53], [5.55, 4.27, 10.6], [1.79, 7.03, 2.04], [2.23, 9.12, 8.05], [1.53, 4.41, 7.15], [3.25, 0.6, 9.74], [9.16, 5.87, 8.29], [5.77, 0.21, 4.43], [10.51, 8.66, 7.31], [6.42, 4.18, 7.63], [3.04, 4.92, 4.18], [10.52, 4.9, 0.38], [5.67, 2.84, 3.77]], "Ba": [[9.49, 6.1, 4.62], [7.84, 7.49, 0.66]], "O": [[0.87, 7.29, 3.5], [2.93, 9.59, 9.59], [5.0, 4.34, 4.43], [9.48, 7.14, 7.19], [6.26, 6.72, 4.12], [0.55, 6.4, 1.01], [8.2, 8.05, 3.16], [5.37, 8.91, 4.93], [7.23, 9.99, 3.98], [8.96, 9.52, 7.74], [8.15, 4.3, 8.04], [4.25, 1.04, 8.42], [2.71, 4.97, 8.2], [7.56, 6.9, 8.68], [1.19, 3.66, 0.87], [6.03, 8.4, 7.49], [4.43, 1.5, 4.3], [0.09, 8.96, 10.72], [2.24, 0.45, 2.53], [9.77, 1.65, 7.74], [5.85, 2.69, 7.04], [0.98, 7.91, 8.39], [1.62, 1.46, 9.53], [3.74, 6.26, 5.14], [2.39, 6.96, 10.34], [5.62, 4.99, 8.98], [2.84, 8.43, 1.59], [3.53, 8.96, 6.95], [5.25, 8.93, 0.43], [8.88, 9.84, 1.38], [4.85, 10.2, 2.72], [7.0, 0.72, 8.37], [4.54, 7.14, 9.41], [1.18, 1.74, 4.24], [10.56, 4.67, 7.57], [10.15, 3.35, 9.97], [7.63, 3.85, 3.38], [2.44, 9.26, 4.3], [2.98, 3.36, 3.05], [5.57, 2.62, 2.03], [0.98, 10.28, 7.53], [1.63, 4.46, 5.29], [5.97, 5.66, 6.62], [2.78, 5.68, 2.54], [9.65, 3.24, 5.06], [10.0, 6.12, 9.81], [6.87, 1.72, 4.48], [8.03, 2.62, 1.14], [5.49, 0.08, 6.37], [6.72, 4.98, 0.98], [0.22, 8.48, 5.67], [6.0, 2.64, 10.23], [9.51, 0.4, 9.9], [0.16, 0.83, 1.14], [10.7, 9.73, 3.42], [9.26, 4.91, 1.62], [6.62, 0.4, 0.94], [1.3, 2.59, 6.92], [3.83, 4.6, 0.18], [9.36, 0.99, 3.38], [7.82, 8.03, 5.64], [4.05, 0.61, 0.51]], "Si": [[5.29, 5.84, 5.08], [7.88, 4.12, 1.79], [10.05, 10.29, 0.4], [6.54, 2.0, 0.87], [5.2, 10.39, 1.11], [5.01, 9.21, 6.49], [6.96, 8.28, 4.31], [0.94, 8.7, 4.29], [5.65, 1.21, 7.65]]}}, "density": {"method": "The volume that VASP's r²SCAN+rVV10 gave after the learned potential's quench.", "known_error": "It was 4% from the measured density (root mean square) in 45 oxide glasses and dense films.", "g_per_cm3": 3.05}, "thermal_conductivity": {"method": "Calculated by the harmonic theory of Allen and Feldman, in r²SCAN+rVV10 without spin, by our plane-wave PAW DFT code. That relaxed the cell's atoms again at its volume, to 0.003 eV/Å, and found its force constants by perturbation theory, at 500 eV and Γ. They were interpolated to 4×4×4 wavevectors, with the long-ranged forces of the Born charges. A mode's diffusivity sums its couplings to the others by the heat flux, and we gave that sum's delta function a Gaussian's standard deviation of 1.5 meV, which is four spacings of the lower half of the modes. The modes have Bose–Einstein statistics, and the structure is frozen at every temperature. Anharmonicity, the long free paths of sound waves, any electrons' heat and a film's interfaces are left out.", "known_error": "It usually reads low, and it failed its check on films. For about 55 bulk oxide glasses at room temperature, it gave a median 0.8 of the measured value, and 0.65 to 1.1 for eight in ten. About a quarter of those were measured as diffusivities, which we multiplied by our own heat capacities. For 19 oxide and nitride films the median was 0.8 too, but that range was 0.5 to 1.6, and it predicted the changes between one laboratory's films no better than assuming none. In–Zn and In–Ga–Zn oxides read 0.45 to 0.75, and no oxide of Hf or Zr could be checked. Other temperatures are nearly unchecked, and the cold values can be much lower still, as Si₃N₄'s was at 100 K.", "at_300_k_w_per_m_k": 1.13, "along_x_y_and_z_at_300_k_w_per_m_k": [1.2, 1.19, 1.02], "by_temperature_w_per_m_k": {"100 K": 0.476, "150 K": 0.72, "200 K": 0.902, "250 K": 1.04, "300 K": 1.13, "400 K": 1.26, "500 K": 1.33, "600 K": 1.38}}, "dielectric_response": {"method": "Perturbation theory in r²SCAN+rVV10 by our DFT code, on a shifted 2×2×2 mesh, with the ions' part from the harmonic modes at Γ. One soft mode can dominate that part in a cell.", "known_error": "These weren't themselves checked against measurements. In 356 oxide cells both constants were a median 2% above those of a method in VASP, whose static constant erred by about 25% against measured oxides. That one was 1.6 to 1.8 times too high for five of nine films with much La or Zr, and only 0.4 to 0.6 of the four highest measured constants, those of Nb₂O₅, SrTa₂O₆, LaLuO₃ and a bismuth borate.", "electronic_dielectric_constant": 2.62, "static_dielectric_constant": 7.58, "mean_born_charges_e": {"Al": 2.71, "Ba": 2.65, "O": -1.76, "Si": 3.09}}, "run_times": ["r²SCAN+rVV10 relaxation, perturbation theory with a field and Allen–Feldman sums in our DFT code (101 atoms): 336 s on 16 vCPUs (AMD EPYC)."]}